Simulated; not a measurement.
{"formula": "La3In2Al2", "space_group": "C2/m", "property": "magnetic ground state among collinear orders", "method": {"name": "r²SCAN", "program": "dft", "known_error": "On metals with no moment on V to Ni or in an f shell in our tests, it told rightly whether a magnet has a net moment or is an antiferromagnet in 4 of 7, gave moments to 7 of 18 that have no magnetic order, and made weak magnets' moments several times too large. Its competing phases and elements may have used any of our builds. Put on one zero, their energies agreed within 0.13 meV per atom in nine of ten, but about one magnetic run in fifty ended in another state."}, "notes": ["The moments are spins alone, and a site's is that within a sphere whose radius is about 0.4 of its atom's shortest bond.", "A label such as La1 counts that element's sites, in the structure's order.", "The polarisation is averaged over about 0.1 eV."], "caution": "Some of these results are doubtful; see the notes after them.", "values": {"magnetic_order": "ferromagnetic", "kind_of_order_is_decided_in_this_method": true, "net_moment_μB_per_formula_unit": 0.72, "magnetisation_T": 0.04, "site_moments_μB": {"La1": 0.07, "La2": 0.1}, "spin_polarisation_at_fermi_level_percent": 7, "list_of_orders": [{"order": "parallel spins", "energy_meV_per_magnetic_atom": 0}, {"order": "no moments", "energy_meV_per_magnetic_atom": 7.6}]}, "structure": {"cell": {"a": 12.096, "b": 4.382, "c": 8.594, "beta": 113.8}, "sites": [["La", "2a", 0, 0, 0], ["La", "4i", 0.1906, 0, 0.6455], ["In", "4i", 0.4716, 0, 0.6674], ["Al", "4i", 0.3078, 0, 0.061]], "relaxed_in": "r²SCAN", "starting_structure": "a calculated one from the Alexandria database"}, "ground_state": {"method": "r²SCAN", "program": "dft", "energy_above_hull_meV_per_atom": 53}, "notes_on_the_results": {"notes": ["By their coarse meshes of k-points, the list's energies can be several meV off.", "DFT often gives a metal weak moments that the real one lacks, so this one's may not be real.", "This is the lowest state found from seven collinear starts. The list's distances and energies, per La, are from rougher runs with fewer k-points, on the structure relaxed from parallel spins. With the two compared states relaxed and with the full k-points, the best other state lies 4.9 meV per La higher."]}}